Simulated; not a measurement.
{"formula": "TlFePuO6", "space_group": "P-31c", "property": "magnetic ground state among collinear orders", "method": {"name": "r²SCAN", "program": "dft", "known_error": "On compounds of Ce, Yb and the actinides in our tests, it told rightly whether a magnet has a net moment or is an antiferromagnet in 29 of 41, and gave moments to 30 of 43 that have no magnetic order."}, "notes": ["The moments are spins alone, and a site's is that within a sphere whose radius is about 0.4 of its atom's shortest bond.", "The values with spin–orbit coupling rest on a further run, with no atom moved and the spins started along c. All the others leave it out. A small change in an actinide's spin doesn't show that the coupling matters little.", "A partly filled 5f shell has several states in r²SCAN, and a calculation can end in one that is up to 0.1 eV per atom above the lowest, with another gap and another ranking of the magnetic orders.", "The moments on plutonium are the spins alone, without the orbital moment, which opposes the spin and is usually as large or larger. The real moments on plutonium, and their order, may be quite different, or they may vanish.", "r²SCAN puts the filled 5f levels of plutonium too high and the empty ones too low, so the real gap may be much wider than r²SCAN's, as it was by 1.5 to 2 eV in our tests of three dioxides.", "The ground state's two gaps alone don't show whether spin–orbit coupling has inverted the bands.", "With spin–orbit coupling a gap in r²SCAN is usually too narrow, unless the bands are inverted, so it needn't be nearer the real one than the gap without."], "caution": "Some of these results are doubtful; see the notes after them.", "structure": {"cell": {"a": 5.335, "c": 9.455}, "sites": [["Tl", "2b", 0, 0, 0], ["Fe", "2c", "1/3", "2/3", 0.25], ["Pu", "2d", "2/3", "1/3", 0.25], ["O", "12i", 0.0078, 0.3591, 0.1356]], "relaxed_in": "r²SCAN", "starting_structure": "a calculated one from the Alexandria database"}, "values": {"magnetic_order": "antiferromagnetic", "kind_of_order_is_decided_in_this_method": false, "net_moment_μB_per_formula_unit": 0.0, "site_moments_μB": {"Fe": [3.79, -3.79], "Pu": [2.16, -2.16], "O": [0.04, -0.04]}, "with_spin_orbit": {"sizes_of_spin_moments_μB": {"Fe": 3.79, "Pu": 1.99}}, "without_it_on_the_same_k_points": {"sizes_of_spin_moments_μB": {"Fe": 3.79, "Pu": 2.16}}, "list_of_orders": [{"order": "the ground state's order (spins opposed in none of the Fe–Pu pairs at 3.08 Å, all at 4.73 Å and none at 6.16 Å)", "energy_meV_per_magnetic_atom": -0.8}, {"order": "spins opposed in none of the Fe–Pu pairs at 3.08 Å, half at 4.73 Å and none at 6.16 Å", "energy_meV_per_magnetic_atom": -0.4}, {"order": "parallel spins", "energy_meV_per_magnetic_atom": 0}, {"order": "spins opposed in 1/3 of the Fe–Pu pairs at 3.08 Å, all at 4.73 Å and all at 6.16 Å", "energy_meV_per_magnetic_atom": 2.6}, {"order": "spins opposed in all of the Fe–Pu pairs at 3.08 Å, none at 4.73 Å and all at 6.16 Å", "energy_meV_per_magnetic_atom": 18.7}, {"order": "Fe opposed to Pu (spins opposed in all of the Fe–Pu pairs at 3.08 Å, all at 4.73 Å and all at 6.16 Å)", "energy_meV_per_magnetic_atom": 29}]}, "ground_state": {"method": "r²SCAN", "program": "dft", "energy_above_hull_meV_per_atom": 124}, "notes_on_the_results": {"notes": ["By their coarse meshes of k-points, the list's energies can be several meV off.", "The magnetic order is undecided, since the lowest states are too close to rank with confidence. One of them has a net moment of 7.0 μB per formula unit, and the values are for another. Spins are parallel out to 3.08 Å, and opposed in all of the Fe–Pu pairs at 4.73 Å and in none of the Fe–Fe pairs at 5.34 Å. The spins form alternating (001) layers, 4.7 Å apart.", "This is the lowest state found from 16 collinear starts. The list's distances and energies, per Fe or Pu atom, are from rougher runs with fewer k-points, on the structure relaxed from parallel spins. With the full k-points, and relaxed only where that promised a gain, this state lies 0.8 meV per Fe or Pu atom below parallel spins. Relaxing this order promised next to no gain, so its structure is the one to which the parallel start relaxed. The gap depends on the order: in r²SCAN and on the same k-points, another state, with a net moment of 7.0 μB per formula unit, has a gap that is 0.09 eV narrower. In the rougher runs, an opposed order at +2.9 meV per Fe or Pu atom has a gap in r²SCAN that is 0.17 eV wider than parallel spins'. The list leaves out further states, from +2.7 up."]}}